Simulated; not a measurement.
{"formula": "La3NbO4Se2F2", "space_group": "Pnma", "property": "point defect", "of": {"defect": "F vacancy", "site": ["F", "4c", 0.0618, 0.25, 0.8314]}, "method": {"name": "r²SCAN supercell at one k-point, searched from several starting structures in PBEsol, corrected for its size, and set against HSE06's band edges", "program": "VASP 6.6.1, with our DFT code for the band edges and the permittivity, and pydefect 0.10.1 for the correction", "known_error": "Seven anion vacancies' levels were 0.6 eV from measured ones on average; formation energies were 0.5 eV off for Schottky and Frenkel pairs, nearly all in halides, and a like calculation of neutral oxygen vacancies was 0.8 eV off."}, "notes": ["Charges from +1 to −1 were calculated, in a supercell of 144 atoms whose images lie 11.4 Å apart. There, at one mean-value k-point, away from Γ, VASP relaxed six defect structures with PBEsol, and then, with r²SCAN, the best at each charge that the defect held. A relaxation stops, often at its first step in the second functional, once it is predicted to gain under 4 meV more in the first or 8 meV in the second, and that gain is counted. One that runs out of steps may have up to 50 meV left. The size correction (after Kumagai and Oba) uses a static permittivity taken as 18 to over 200 by axis. In our DFT code's perturbation theory with r²SCAN a polar vibration is imaginary, at 37i cm⁻¹, so the crystal has no static permittivity of its own, and that vibration is taken as real and very soft. Of two sites it is on the one that is lowest at a charge of +1, by 0.03 eV in PBEsol. Its other charges were started only there, and on another site its levels may differ.", "In such a compound of Nb, HSE06's gap may be too wide as well as too narrow, and the levels' depths err with it. The edges' error also passes into the formation energies of charged states, and of those with a shallow or localised carrier.", "The remaining notes are on the crystal's structure and ground state.", "The gap in r²SCAN is typically 20 to 30% too narrow, by our tests."], "caution": "Some of these results are doubtful; see the notes after them.", "values": {"host_band_gap_eV": 2.66, "stable_charges": [1, 0], "further_charges_may_be_stable": true, "transition_levels": [{"charges": "+1/0", "above_valence_band_eV": 2.14, "below_conduction_band_eV": 0.52, "kind": "electron localised at the defect"}], "formation_energy_with_fermi_level_at_valence_band_top_eV": {"+1": -0.88, "0": 1.26}, "formation_energy_with_fermi_level_in_mid_gap_eV": 0.45, "growth_for_these_energies": {"favours_the_defect": "most", "chemical_potentials_from_elements_at_0_K_eV": {"F": -4.95}, "in_equilibrium_with": ["solid LaNb₃O₆ from our own calculations", "solid La₂O₂Se from the Materials Project", "solid La₂OSe₂ from the Materials Project"]}, "opposite_growth": {"chemical_potentials_from_elements_at_0_K_eV": {"F": -3.98}, "in_equilibrium_with": ["elemental Se", "solid LaNbO₄ from the Materials Project", "solid La₂SeF₄ (structure by analogy)"], "adds_to_formation_energy_eV": 0.96}, "unpaired_electrons": {"+1": 0, "0": 1}, "capture_of_a_carrier": {"charge_before": 0, "captures": "hole", "zero_phonon_line_eV": 2.14, "relaxation_energy_eV": 0.66, "mean_phonon_energy_meV": 67, "huang_rhys_factor": 9.9, "classical_barrier_to_nonradiative_capture_eV": 0.83, "emission_peak_if_radiative_eV": 1.48, "emission_width_at_300_K_eV": 0.53}}, "structure": {"cell": {"a": 11.357, "b": 4.006, "c": 18.173}, "sites": [["La", "4c", 0.004, 0.25, 0.1067], ["La", "4c", 0.0656, 0.25, 0.6987], ["La", "4c", 0.2938, 0.25, 0.9679], ["Nb", "4c", 0.1938, 0.25, 0.3046], ["O", "4c", 0.0547, 0.25, 0.2458], ["O", "4c", 0.282, 0.25, 0.3999], ["O", "4c", 0.3153, 0.25, 0.2398], ["O", "4c", 0.3277, 0.25, 0.8203], ["Se", "4c", 0.007, 0.25, 0.42], ["Se", "4c", 0.2851, 0.25, 0.5915], ["F", "4c", 0.0618, 0.25, 0.8314], ["F", "4c", 0.0692, 0.25, 0.9732]], "relaxed_in": "r²SCAN", "starting_structure": "a calculated one from the Materials Project"}, "ground_state": {"method": "r²SCAN", "program": "our DFT code", "energy_above_hull_meV_per_atom": 0, "magnetic_order": "none"}, "notes_on_the_results": {"notes": ["By its imaginary polar vibration the perfect crystal would distort at 0 K, and these numbers are for the undistorted form.", "Aligned by the mean electrostatic potential, HSE06's valence-band top lies 0.29 eV below r²SCAN's, and its conduction-band bottom 0.41 eV above r²SCAN's, whose gap is 1.97 eV with the supercell's settings. Unless it is said below, a deep level stays put while those edges move, so its depth changes by that edge's shift.", "At the level (+1/0) the electron is localised on a single Nb (one with 5 O and 1 Se neighbours). Its energy is taken from the orbital that it fills, in the distorted cell with that orbital empty, since r²SCAN would spread it out, and moves with the conduction-band bottom from r²SCAN to HSE06. It isn't known whether the defect can turn negative, since no starting structure put a second electron into the first one's distortion.", "At a charge of +1, its 3 nearest La (at first 2.41 Å away) move about 0.1 Å outwards, its nearest F (at first 2.58 Å away) moves about 0.35 Å inwards, and its 2 nearest O (at first 2.78 Å away) move about 0.2 Å inwards. At a charge of 0 the defect has the localised electron. 60% of its orbital is on one Nb, with 20% in all on two more Nb nearby. The first Nb's 5 bonds to O, of 1.84 to 2.04 Å, lengthen by between 0.00 and 0.10 Å, and its bond to Se, of 2.98 Å, hardly changes.", "At a charge of 0 the defect can capture a hole from the valence-band top, which frees 2.14 eV. The atoms then move, by 2.0 amu^½ Å in mass-weighted distance, and give 0.66 eV to phonons, so the emission peaks at 1.48 eV. Of that relaxation, 0.23 eV is the correction for the cell's size, mostly for the ions' polarisation beyond it. The motion and its forces are only those within the cell. By the forces that set off that motion, the phonons' mean energy is 67 meV, and so the Huang–Rhys factor is 9.9. That makes the band 0.49 eV wide at half its height in the cold, and 0.53 eV at 300 K. The two states' parabolas cross 0.83 eV up, which is the classical barrier to capture without light. Any error in HSE06's gap passes into these energies. Stiff modes rule the phonons' mean energy, so the Huang–Rhys factor is a lower bound. In our tests in GaN, this method's emission peaks were 0.15 to 0.9 eV too low.", "These further numbers aren't settled. A state at a charge of −1 isn't counted, since this method can't put a further, loosely held electron on the same footing as the trapped first one. If it is counted, then by r²SCAN's own states, at +1, 0 and −1, without the trapped one, (0/−1) lies 0.04 eV below the conduction-band bottom. A carrier in a wide orbital is counted from its band edge there, and moves with it from r²SCAN to HSE06. The energy of so spread an electron depends on the cell. At its one k-point, the perfect crystal's lowest empty level lies 0.00 eV above the conduction-band bottom.", "Whether the perfect crystal traps an electron as deeply isn't known.", "F₂ and O₂ are taken as no richer than at 1000 K and 1 bar, and all else is at 0 K. With the Fermi level less than 0.88 eV above the valence-band top its energy is below zero, so it would form until it had pushed the Fermi level back."]}, "run_times": {"this_property": ["Our DFT code, r²SCAN single point (48 atoms, 12 k-points): 34 s on 4 vCPUs (AMD EPYC).", "Our DFT code, HSE06 single point (48 atoms, 10 k-points): 8.6 min on 32 vCPUs (AMD EPYC).", "Our DFT code, r²SCAN single point with band energies (48 atoms, 24 k-points, bands at 4 k-points): 16 s on 16 vCPUs (AMD EPYC).", "Our DFT code, r²SCAN DFPT Γ-point phonons, permittivity and Born charges with their ground state (48 atoms, 20 k-points, further k-points of its own for the field's response): 6.8 min on 16 vCPUs (AMD EPYC).", "Our DFT code, r²SCAN DFPT Γ-point phonons with their ground state (48 atoms, 72 k-points): 26 min on 16 vCPUs (AMD EPYC).", "pydefect, finite-size charge corrections, 14 runs: 3 to 11 s each on 4 vCPUs, summing to 72 s.", "Its runs, timed or not, include those on the perfect crystal, and any on an element, but not those behind its hull of competing phases."]}}